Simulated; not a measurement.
{"formula": "FePdAl2", "space_group": "P4/mmm", "property": "magnetic ordering temperature, exchange couplings and magnons", "method": {"name": "r²SCAN linear response, with a classical Monte Carlo", "program": "The DFT code and UppASD 6.0.2"}, "notes": ["The spins are turned slightly, with all the electrons free to relax, and the energy is mapped on E = −Σ J e·e over pairs of unit vectors, so a positive J favours parallel spins.", "The Curie–Weiss temperature is much rougher than an ordering temperature, and can have the wrong sign where couplings compete.", "A coupling's neighbours are the number of such pairs that an atom of its first site has, on average.", "The remaining notes are on the crystal's structure and ground state.", "r²SCAN puts the magnetic metals Cr, Fe and Co too low in energy beside many of their compounds, so one that has been made can seem unstable, most of all where that element is among its competing phases.", "r²SCAN can give a metal moments that are too large, or that the real one lacks, and can choose the wrong order."], "caution": "Some of these results are doubtful; see the notes after them.", "structure": {"cell": {"a": 2.936, "c": 6.029}, "sites": [["Fe", "1a", 0, 0, 0], ["Pd", "1b", 0, 0, 0.5], ["Al", "2h", 0.5, 0.5, 0.2244]], "relaxed_in": "r²SCAN", "starting_structure": "a calculated one from the Open Quantum Materials Database"}, "values": {"neel_temperature_K": 654, "mean_field_temperature_K": 991, "curie_weiss_temperature_K": -1170, "model_keeps_the_order": true, "magnon_bandwidth_meV": 494, "fastest_magnon_speed_km_per_s": 190, "slowest_magnon_speed_km_per_s": 140, "mean_spins_with_what_they_induce_μB": {"Fe": 1.09}, "chief_couplings": [{"pair": "Fe–Fe", "distance_Å": 2.94, "neighbours": 4, "spins": "opposed", "J_meV": -62.8}, {"pair": "Fe–Fe", "distance_Å": 4.15, "neighbours": 4, "spins": "parallel", "J_meV": -7.4}, {"pair": "Fe–Fe", "distance_Å": 5.87, "neighbours": 4, "spins": "parallel", "J_meV": -2.8}, {"pair": "Fe–Fe", "distance_Å": 6.03, "neighbours": 2, "spins": "parallel", "J_meV": 8.2}, {"pair": "Fe–Fe", "distance_Å": 6.71, "neighbours": 8, "spins": "opposed", "J_meV": -2.9}]}, "ground_state": {"method": "r²SCAN", "program": "dft", "energy_above_hull_meV_per_atom": 10, "magnetic_order": "antiferromagnetic"}, "notes_on_the_results": {"notes": ["In this calculation it is a metal.", "All of one atom's couplings add up to: Fe +256 meV. In such a sum each counts as positive where it favours this order. The model fades them out between 12 and 24 Å, and each sum is of the faded ones, though the chief couplings are given whole. In the model, parallel spins lie 280 meV per spin above this order, with the structure held.", "In the model this order is stable against every small turn, so no spiral, canting or other order lies lower.", "Moments this small change their size as they turn, which the model leaves out, so the temperatures may be wrong by a factor of two or more.", "The magnons are from linear spin-wave theory without anisotropy. The higher magnons would be broadened by the electrons' spin flips. The model holds these small moments at a fixed size, so its magnons may be far off.", "The response is on a k-mesh of 864 points, with a smearing of 0.1 eV.", "A metal's distant couplings converge slowly. In our test on 142 metals of up to 16 atoms, by the force theorem, a k-mesh 1.5 times as fine, with the couplings faded out by 36 Å, changed the mean-field temperature by a median 1%. It changed those stiffnesses and magnon speeds that we would give as values by a median 3%, and one in ten by over 14%, and it reversed the order's stability against small turns in 9 of the metals.", "The remaining notes are on the crystal's structure and ground state.", "Learned potentials relaxed some other structures of this formula and put them higher, and DFT didn't calculate them, so one may still be lower."]}, "run_times": {"this_property": ["r²SCAN single point (8 atoms, 150 k-points, spin-polarised, light settings): 7 s on 4 vCPUs (AMD EPYC).", "r²SCAN single point with exchange couplings (8 atoms, 864 k-points, spin-polarised): 4.2 min on 4 vCPUs (Intel Xeon).", "UppASD, classical Heisenberg Monte Carlo temperature scan with the model's ground state and spin waves (2 spins and 1,074 couplings per cell, supercells of some thousands of spins): 8.0 min on 2 vCPUs (AMD EPYC).", "Together these used 33 vCPU-minutes."]}}